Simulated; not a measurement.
{"formula": "C5H3ClCuNS", "space_group": "P2_1/c", "property": "relaxed structure and formation energy", "method": {"name": "r²SCAN+rVV10", "program": "dft", "known_error": "On molecular and organic crystals with hydrogen in our tests, none with a Hubbard U, it put 14 formation energies 0.1 eV per atom below their measured enthalpies, and made volumes 5% too small, on average. Its competing phases and elements may have used any of our builds. Put on one zero, their energies agreed within 0.13 meV per atom in nine of ten, but about one magnetic run in fifty ended in another state."}, "notes": ["The hull is built from a list of measured and predicted phases of these elements, in the same method. Most of those were relaxed by a learned potential and then loosely by DFT, which in a few left the potential's cell as it was.", "In our tests the cohesive energies of 22 transition metals missed by 0.4 eV per atom on average, and a compound carries its elements' errors in proportion.", "The formation energy leaves out zero-point energy, which matters with so much hydrogen.", "An organic compound can lie far above the hull and still keep, since its bonds change only over high barriers.", "The groups are judged by their atoms' distances, and leave out bonds to metals.", "A label such as C1 counts that element's sites, in the structure's order.", "The formation energy is relative to fcc Cu, graphite, N₂ molecules, H₂ molecules, orthorhombic S₈ and Cl₂ molecules.", "Our list of phases has no other structure of this formula, so none was compared.", "r²SCAN+rVV10 puts Cu's and Ag's filled d levels too high, so such a compound's gap is typically 0.6 to 1.1 eV too narrow, and can close."], "values": {"formation_energy_eV_per_atom": -0.02, "energy_above_hull_meV_per_atom": 314, "cohesive_energy_eV_per_atom": 4.93, "band_gap_eV": 1.4, "gap_is_direct": false, "least_direct_gap_eV": 1.42, "density_g_per_cm3": 2.44, "volume_Å3_per_atom": 11.79, "magnetic_order": "none", "covalent_groups_of_non_metals_per_formula_unit": {"C5H3ClNS": 1}, "dimensions_of_bonding": 2, "is_polar": false, "nearest_neighbours_Å": {"C–H": 1.08, "C–N": 1.34, "C–C": 1.38, "C–Cl": 1.73, "C–S": 1.75, "Cu–N": 1.96}, "neighbours": {"Cu": "1 N at 1.96 Å, 2 S at 2.21 and 2.29 Å and 1 Cu at 2.60 Å [CuNS₂, flat, with angles of 108, 112 and 140°; 1 more S at 2.89 Å]", "C1": "1 N at 1.36 Å, 1 C at 1.40 Å (N–C–C 120°) and 1 S at 1.75 Å", "C2": "1 H at 1.08 Å, 1 N at 1.34 Å and 1 C at 1.38 Å (N–C–C 122°)", "C3 and C5": "1 H at 1.08 Å and 2 C at 1.38 to 1.40 Å (C–C–C 118 to 120°)", "C4": "2 C at 1.38 and 1.39 Å (120° apart) and 1 Cl at 1.73 Å", "N": "2 C at 1.34 and 1.36 Å (119° apart) and 1 Cu at 1.96 Å", "H1, H2 and H3": "1 C at 1.08 Å", "S": "1 C at 1.75 Å and 2 Cu at 2.21 and 2.29 Å", "Cl": "1 C at 1.73 Å"}, "lowest_mixture_of_other_formulas": [{"formula": "C", "share_of_atoms": 0.417}, {"formula": "NH4Cl", "space_group": "P-43m", "share_of_atoms": 0.375, "formation_energy_eV_per_atom": -0.706, "structure_is_from": "the Materials Project"}, {"formula": "CuS", "space_group": "R-3m", "share_of_atoms": 0.125, "formation_energy_eV_per_atom": -0.291, "structure_is_from": "our own calculations"}, {"formula": "CuS2", "space_group": "Pnnm", "share_of_atoms": 0.031, "formation_energy_eV_per_atom": -0.214, "structure_is_from": "the Materials Project"}, {"formula": "CuCl2", "space_group": "C2/m", "share_of_atoms": 0.031, "formation_energy_eV_per_atom": -0.804, "structure_is_from": "the Materials Project"}, {"formula": "N2", "space_group": "P4_2/mnm", "share_of_atoms": 0.021, "formation_energy_eV_per_atom": -0.047, "structure_is_from": "the Materials Project"}], "energy_above_that_mixture_meV_per_atom": 314}, "measured": ["Measured at an unlisted temperature: a = 13.607 Å, b = 5.998 Å, c = 7.448 Å and β = 99.16° (Liu et al., Chemical Communications, 2022; COD 7129619). The relaxed volume is 5.7% smaller. In the measured cell, the relaxed fractional coordinates put every atom but H within 0.07 Å of its measured place, and every H within 0.23 Å. A measured place of H is often rough, above all where it was found with X-rays, which hardly see H and put it too near the atom that it is bonded to.", "Measured: volume 12.50 Å³/atom (293 K, diffraction)."], "structure": {"cell": {"a": 13.53, "b": 5.855, "c": 7.227, "beta": 98.77}, "sites": [["Cu", "4e", 0.0241, 0.1957, 0.0789], ["C", "4e", 0.167, 0.6451, 0.7302], ["C", "4e", 0.2385, 0.2098, 0.1889], ["C", "4e", 0.2567, 0.7192, 0.8364], ["C", "4e", 0.3296, 0.1399, 0.2854], ["C", "4e", 0.3392, 0.5777, 0.8643], ["N", "4e", 0.158, 0.0722, 0.1641], ["H", "4e", 0.2277, 0.1199, 0.6308], ["H", "4e", 0.261, 0.6102, 0.3945], ["H", "4e", 0.4092, 0.634, 0.9442], ["S", "4e", 0.0658, 0.6677, 0.1784], ["Cl", "4e", 0.4297, 0.1718, 0.8126]], "relaxed_in": "r²SCAN+rVV10", "before_relaxation": {"source": "a measured one from the Crystallography Open Database", "space_group": "P2_1/c", "cell": {"a": 13.607, "b": 5.998, "c": 7.448, "beta": 99.16}, "sites": [["Cu", "4e", 0.0219, 0.1959, 0.0827], ["C", "4e", 0.1672, 0.6399, 0.7293], ["C", "4e", 0.2379, 0.2058, 0.1936], ["C", "4e", 0.2563, 0.7124, 0.8336], ["C", "4e", 0.328, 0.1384, 0.2888], ["C", "4e", 0.3376, 0.5746, 0.8626], ["N", "4e", 0.1577, 0.0714, 0.1664], ["H", "4e", 0.2321, 0.1504, 0.6464], ["H", "4e", 0.2603, 0.6451, 0.3834], ["H", "4e", 0.3974, 0.6222, 0.9297], ["S", "4e", 0.0664, 0.6758, 0.1754], ["Cl", "4e", 0.4278, 0.178, 0.8175]]}}, "notes_on_the_results": {"notes": ["DFT reaches this structure both by itself and after a learned potential has taken the relaxation's first steps. No distortion of lower symmetry was looked for, except any that an order of spins or orbitals brings, so the crystal may be unstable against one.", "Its volume ends 6% smaller than in the measured structure from which it began. The calculation leaves out thermal and zero-point expansion.", "Through its 1 N and 2 S, Cu shares corners with 2 Cu (Cu–S–Cu 109°). That count leaves out C and Cl.", "The strongest bonds, judged by their lengths, form layers, and the shortest contact between those is H–Cl at 2.82 Å. Between atoms other than H it is C–Cl at 3.60 Å.", "The CuS in the mixture lies 8 meV per atom below a measured form, which is in space group P6_3/mmc (COD 9009723).", "The relaxed crystal is itself among the listed phases, and the Materials Project or the COD lists a sample in its space group.", "No moments survive from a start with parallel spins.", "The band gap is indirect, from the zone-boundary point k = (0.5, 0, 0) to a point near k = (0, 0.25, 0). The least direct gap lies at a point near k = (0, 0.24, 0). Here k is in the reciprocal axes of the conventional cell."]}, "run_times": {"relaxation_and_ground_state": ["The learned potential PET-MAD, first guess at the structure, which DFT may not use (48 atoms): 36 s on 4 vCPUs (AMD EPYC).", "r²SCAN+rVV10 single point, 2 runs (48 atoms, 18 k-points, spin-polarised): 13 to 15 s each on 16 vCPUs (AMD EPYC).", "r²SCAN+rVV10 relaxation, 5 runs (48 atoms): from 14 s (18 k-points, 2 steps) to 32 s (18 k-points, 11 steps) on 16 vCPUs (AMD EPYC), summing to 1.7 min.", "r²SCAN+rVV10 single point with band energies, 2 runs (48 atoms, 18 k-points): 28 s (bands at 64 k-points) and 33 s (bands at 89 k-points) on 16 vCPUs (AMD EPYC).", "Together these used 54 vCPU-minutes."]}}